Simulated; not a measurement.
{"formula": "Sc3Ru3BP2", "space_group": "P-62m", "property": "Mössbauer parameters", "of": {"nucleus": "99Ru"}, "method": {"name": "r²SCAN", "program": "dft", "known_error": "In our tests its isomer shifts missed 11 measured ones by 0.06 mm/s on average, of a range of 1.9."}, "notes": ["The parameters are for atoms at rest. Velocities are for the γ ray of 89.4 keV. The coupling is eQVzz, for the excited level's tabulated quadrupole moment Q of +231 mb (Stone, IAEA, INDC(NDS)-0833, 2021).", "The isomer shift is against Ru metal, from the density at the nucleus by a straight line that is fitted to the measured shifts of 11 sites. Four of those are complex ions, which we calculated in salts of our own choice. We haven't compared this nucleus's calculated couplings with measured ones."], "values": {"sites": {"Ru": {"isomer_shift_mm_per_s": -0.3, "quadrupole_coupling_mm_per_s": 0.41, "Vzz_1e21_V_per_m2": 5.31, "asymmetry": 0.7, "Vzz_axis": "along c"}}}, "structure": {"cell": {"a": 6.57, "c": 3.394}, "sites": [["Sc", "3f", 0.3932, 0, 0], ["Ru", "3g", 0.7615, 0, 0.5], ["B", "1a", 0, 0, 0], ["P", "2d", "1/3", "2/3", 0.5]], "relaxed_in": "r²SCAN", "starting_structure": "a calculated one, made by putting other elements into a structure from the Materials Project or the Crystallography Open Database and relaxing it with the learned potential PET-OMat"}, "ground_state": {"method": "r²SCAN", "program": "dft", "energy_above_hull_meV_per_atom": 0, "magnetic_order": "none"}, "notes_on_the_results": {"notes": ["By Löwdin's projections, Ru's d orbitals hold 7.37 electrons, and dxy + dx²−y² − (dxz + dyz)/2 − dz² is −0.04, with z along the axis of Vzz. These counts move charge from anions to cations, so they compare only between sites with like neighbours, and to about 0.03 electron. A positive imbalance makes Vzz more positive, but uneven p orbitals, which aren't counted, often outweigh it."]}, "run_times": {"this_property": ["r²SCAN single point with electric field gradients (9 atoms, 4,056 k-points): 18 s on 16 vCPUs (Intel Xeon).", "r²SCAN single point with electric field gradients (9 atoms, 1,900 k-points): 36 s on 4 vCPUs (AMD EPYC).", "r²SCAN single point (9 atoms, 960 k-points): 35 s on 4 vCPUs (AMD EPYC).", "Together these used 9.5 vCPU-minutes."]}}